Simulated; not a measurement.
{"formula": "C18H12Cl4", "space_group": "P2_1/c", "property": "effective masses", "method": {"name": "r²SCAN+rVV10 without spin–orbit coupling or phonons, as the bare bands' conductivity masses, averaged over each edge's carriers at 300 K", "program": "The DFT code and BoltzTraP2 26.3.1"}, "notes": ["A carrier's mass is the harmonic mean over directions.", "The distance to the next band is the least at one k-point, among the states within 0.1 eV of the edge.", "A density-of-states mass gives the effective density of states at 300 K, and can lie under the conductivity mass where a band isn't parabolic.", "Coordinates of k are in the reciprocal axes of the conventional cell."], "caution": "The crystal's structure or ground state is in some doubt; see the notes after the results.", "structure": {"cell": {"a": 3.82, "b": 13.548, "c": 14.739, "beta": 90.68}, "sites": [["C", "4e", 0.0093, 0.0394, 0.4714], ["C", "4e", 0.1368, 0.6245, 0.1697], ["C", "4e", 0.1683, 0.5453, 0.114], ["C", "4e", 0.266, 0.7252, 0.3075], ["C", "4e", 0.2885, 0.6357, 0.2593], ["C", "4e", 0.393, 0.7363, 0.3954], ["C", "4e", 0.4107, 0.0666, 0.1077], ["C", "4e", 0.4451, 0.1564, 0.063], ["C", "4e", 0.4548, 0.5574, 0.3053], ["H", "4e", -0.0241, 0.6851, 0.1457], ["H", "4e", 0.1723, 0.102, 0.4909], ["H", "4e", 0.2809, 0.005, 0.0748], ["H", "4e", 0.3316, 0.0172, 0.6333], ["H", "4e", 0.3647, 0.6941, 0.9306], ["H", "4e", 0.4778, 0.0133, 0.7716], ["Cl", "4e", 0.0782, 0.671, 0.7574], ["Cl", "4e", 0.2838, 0.1691, 0.9534]], "relaxed_in": "r²SCAN+rVV10", "starting_structure": "a measured one from the Crystallography Open Database"}, "values": {"electron_mass_mₑ": 4.3, "electron_masses_by_direction_mₑ": {"along b": 3.5, "normal to the ab plane": 4.2, "along a": 5.7}, "electron_density_of_states_mass_mₑ": 3.6, "effective_density_of_conduction_states_at_300_K_per_cm3": 1.7e+20, "conduction_bottom_at": "zone-boundary point k = (0.5, 0, 0)", "distance_to_the_next_conduction_band_eV": 0.0, "hole_mass_mₑ": 7.1, "hole_masses_by_direction_mₑ": {"along b": 5.9, "at 4° from the normal to the ab plane": 6.1, "at 4° from a": 12}, "hole_density_of_states_mass_mₑ": 5.9, "effective_density_of_valence_states_at_300_K_per_cm3": 3.6e+20, "valence_top_at": "zone-boundary point k = (0.5, 0, 0)", "distance_to_the_next_valence_band_eV": 0.0}, "ground_state": {"method": "r²SCAN+rVV10", "program": "dft", "energy_above_hull_meV_per_atom": 200, "magnetic_order": "none"}, "notes_on_the_results": {"notes": ["The remaining notes are on the crystal's structure and ground state.", "Its volume ends 7% smaller than in the measured structure from which it began. The calculation leaves out thermal and zero-point expansion.", "In our tests on crystals of molecules, so narrow a gap in r²SCAN+rVV10 was typically 25 to 40% narrower than HSE06's, which may itself be too narrow."], "on_the_method": {"known_error": "We have no test on crystals of molecules or on bands as narrow as its electrons' and holes', whose masses depend strongly on the functional, and whose real carriers often hop as small polarons."}}, "run_times": {"this_property": ["r²SCAN+rVV10 single point with band energies, 6 runs (68 atoms, 12 k-points): from 10 s (bands at 28 k-points) to 3.1 min (bands at 156 k-points) on 16 vCPUs, summing to 8.4 min.", "BoltzTraP2, band interpolation and Boltzmann transport (68 atoms, 4 bands, 311 irreducible k-points): 5 s on 4 vCPUs (AMD EPYC).", "Together these used 2.3 vCPU-hours."]}}